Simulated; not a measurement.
{"formula": "NaHf2VF11", "space_group": "C2/m", "property": "altermagnetism and spin splitting", "method": {"name": "r²SCAN+U (U = 1 eV on V)", "program": "dft", "known_error": "Its classing of a given order agreed with a second analysis for all 137 antiferromagnets in our tests, so it is as sure as the calculated order and structure."}, "notes": ["In the calculated order, spins are opposed in all of the V–V pairs at 5.69 Å and in none at 6.75 Å. The real crystal's pattern can be another.", "The values leave out spin–orbit coupling.", "The remaining notes are on the crystal's structure and ground state.", "In our tests on five chlorides and bromides, the gap in r²SCAN with a U was up to 1.5 eV too narrow. We have tested no fluoride, whose gap may be several eV too narrow.", "r²SCAN+U can choose the wrong magnetic order, or give one to a crystal that really has none."], "values": {"is_altermagnet": false, "largest_spin_moment_within_a_sphere_μB": 2.28}, "structure": {"cell": {"a": 9.158, "b": 6.755, "c": 7.754, "beta": 116.2}, "sites": [["Na", "2a", 0, 0, 0], ["Hf", "4i", 0.4967, 0, 0.7664], ["V", "2c", 0, 0, 0.5], ["F", "2d", 0, 0.5, 0.5], ["F", "4g", 0, 0.3303, 0], ["F", "4i", 0.2523, 0, 0.649], ["F", "4i", 0.2661, 0, 0.1072], ["F", "8j", 0.0127, 0.2078, 0.3072]], "relaxed_in": "r²SCAN+U (U = 1 eV on V)", "starting_structure": "a measured one from the Crystallography Open Database"}, "ground_state": {"method": "r²SCAN+U", "program": "dft", "energy_above_hull_meV_per_atom": 0, "magnetic_order": "antiferromagnetic"}, "notes_on_the_results": {"notes": ["It isn't an altermagnet, since a translation takes one spin's atoms to the other's, which makes the two spins' bands the same at every k-point. None of the orders that were searched is one."]}}